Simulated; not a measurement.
{"formula": "NbP2S8", "space_group": "P-4n2", "property": "band gap", "method": {"name": "HSE06, without phonons or spin–orbit coupling, but for the values that name the coupling", "program": "dft", "known_error": "In our tests on 150 semiconductors to which it gave 1 to 4 eV, HSE06 missed the measured gap by 0.3 eV on average, and was up to about 1 eV too narrow in ionic ones."}, "caution": "The crystal's structure or ground state is in some doubt; see the notes after the results.", "values": {"band_gap_eV": 2.47, "gap_type": "indirect, but nearly direct", "valence_top_at": "Z", "conduction_bottom_at": "A", "least_direct_gap_eV": 2.49, "least_direct_gap_at": "A", "band_gap_with_spin_orbit_eV": 2.47}, "structure": {"cell": {"a": 12.155, "c": 7.579}, "sites": [["Nb", "4f", 0.0832, 0.4168, 0.25], ["P", "8i", 0.075, 0.1737, 0.0746], ["S", "8i", 0.0095, 0.7762, 0.2863], ["S", "8i", 0.0214, 0.8537, 0.8456], ["S", "8i", 0.0582, 0.5591, 0.4868], ["S", "8i", 0.1843, 0.2874, 0.0089]], "relaxed_in": "r²SCAN", "starting_structure": "a measured one from the Crystallography Open Database"}, "ground_state": {"method": "r²SCAN", "program": "dft", "energy_above_hull_meV_per_atom": 0, "band_gap_eV": 1.78, "magnetic_order": "none"}, "notes_on_the_results": {"notes": ["Spin–orbit coupling doesn't change the gap in r²SCAN on this structure, and so is taken not to change HSE06's.", "The remaining notes are on the crystal's structure and ground state.", "Its volume ends 7% larger than in the measured structure from which it began, which is beyond the usual error."]}, "run_times": {"this_property": ["HSE06 single point with band energies (44 atoms, 4 k-points, bands at 4 k-points): 52 s on 32 vCPUs (AMD EPYC).", "r²SCAN+SOC single point with band energies (44 atoms, 8 k-points, with a search for the band edges over many further k-points): 5.9 min on 16 vCPUs (AMD EPYC).", "Together these used 2.0 vCPU-hours.", "Of these, the runs added for a study of the band edges with spin–orbit coupling (methods run: r²SCAN+SOC) used 94 vCPU-minutes.", "A calculation may also rest on runs that weren't added for it."]}}